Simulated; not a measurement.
{"formula": "Co3Si2O5(OH)4", "space_group": "P31m", "property": "relaxed structure and formation energy", "method": {"name": "r²SCAN+U+rVV10 (U = 2.3 eV on Co)", "program": "dft", "known_error": "On oxides and halides with a U in our tests, it missed measured formation enthalpies by 0.03 eV per atom and volumes by 2% on average. Its competing phases and elements may have used any of our builds. Put on one zero, their energies agreed within 0.13 meV per atom in nine of ten, but about one magnetic run in fifty ended in another state."}, "notes": ["A learned potential took the relaxation's first steps, and DFT finished it. No distortion of lower symmetry was looked for, except any that an order of spins or orbitals brings, so the crystal may be unstable against one.", "The hull is built from a list of measured and predicted phases of these elements, in the same method. Most of those were relaxed by a learned potential and then loosely by DFT, which in a few left the potential's cell as it was.", "The energies of the metals with a U, and of O₂, F₂ and Cl₂, each have a shift that is fitted to measured formation enthalpies.", "The formation energy leaves out zero-point energy, which matters with so much hydrogen.", "A label such as H1 counts that element's sites, in the structure's order.", "Our list of phases has no other structure of this formula, so none was compared.", "Its gap is called direct or indirect in the zone of the magnetic cell, which is twice as large as the crystal's primitive cell and folds its bands.", "In our tests on oxides, the gap in r²SCAN with a U missed measured ones by 0.5 eV on average, and was about as often too wide as too narrow.", "r²SCAN+U+rVV10 can choose the wrong magnetic order, or give one to a crystal that really has none."], "caution": "Some of these results are doubtful; see the notes after them.", "structure": {"cell": {"a": 5.318, "c": 7.288}, "sites": [["Co", "3c", 0.3339, 0, 0], ["H", "1a", 0, 0, 0.2835], ["H", "3c", 0.656, 0, 0.7274], ["Si", "2b", "1/3", "2/3", 0.3844], ["O", "1a", 0, 0, 0.1515], ["O", "2b", "1/3", "2/3", 0.1657], ["O", "3c", 0.511, 0, 0.4666], ["O", "3c", 0.6632, 0, 0.8595]], "relaxed_in": "r²SCAN+U+rVV10 (U = 2.3 eV on Co)", "before_relaxation": {"source": "a calculated one from the Open Quantum Materials Database", "space_group": "P31m", "cell": {"a": 5.287, "c": 7.167}, "sites": [["Co", "3c", 0.3327, 0, 0], ["H", "1a", 0, 0, 0.2926], ["H", "3c", 0.6525, 0, 0.7217], ["Si", "2b", "1/3", "2/3", 0.3897], ["O", "1a", 0, 0, 0.1573], ["O", "2b", "1/3", "2/3", 0.1671], ["O", "3c", 0.5245, 0, 0.4766], ["O", "3c", 0.6626, 0, 0.8574]]}}, "values": {"formation_energy_eV_per_atom": -1.83, "energy_above_hull_meV_per_atom": 0, "band_gap_eV": 3.11, "gap_is_direct": true, "least_direct_gap_eV": 3.11, "density_g_per_cm3": 3.54, "volume_Å3_per_atom": 9.92, "magnetic_order": "antiferromagnetic", "kind_of_order_is_decided_in_this_method": true, "net_moment_μB_per_formula_unit": 0.0, "dimensions_of_bonding": 2, "is_polar": true, "nearest_neighbours_Å": {"H–O": 0.96, "Si–O": 1.59, "Co–O": 2.03}, "neighbours": {"Co": "6 O at 2.03 to 2.14 Å [CoO₆ octahedron, angles 84 to 98°]", "H1": "1 O at 0.96 Å, facing 3 O at 2.92 Å (O–H···O 117°, beyond van der Waals contact)", "H2": "1 O at 0.96 Å, facing 1 O at 2.05 Å (O–H···O 160°)", "Si": "4 O (1 at 1.59 and 3 at 1.65 Å) [SiO₄ tetrahedron]", "O1 and O4": "1 H at 0.96 Å and 3 Co at 2.03 to 2.09 Å", "O2": "1 Si at 1.59 Å and 3 Co at 2.14 Å", "O3": "2 Si at 1.65 Å (137° apart)"}, "shortest_distances_of_other_pairs_Å": {"Co–Co": 3.07, "Si–Si": 3.07, "Co–Si": 3.31}, "lowest_mixture_of_other_formulas": [{"formula": "Co2SiO4", "space_group": "Pnma", "share_of_atoms": 0.583, "formation_energy_eV_per_atom": -2.051}, {"formula": "H2O", "space_group": "R-3", "share_of_atoms": 0.333, "formation_energy_eV_per_atom": -1.085, "structure_is_from": "the Materials Project"}, {"formula": "SiO2", "space_group": "P3_221", "share_of_atoms": 0.083, "formation_energy_eV_per_atom": -3.09, "structure_is_from": "the Materials Project"}], "energy_above_that_mixture_meV_per_atom": -14}, "notes_on_the_results": {"notes": ["Through its 6 O, Co shares edges with 6 Co, and corners with 2 Si. Through its 4 O, Si shares corners with 3 Co and 3 Si (Si–O–Si 137°).", "The strongest bonds, judged by their lengths, form layers, and the shortest contact between those is H–O at 2.05 Å. Between atoms other than H it is O–O at 2.98 Å.", "The formation energy is relative to Co's fitted energy, H₂ molecules, diamond Si and O₂'s fitted energy.", "Occupations of the d shells' natural orbitals, out of 1 for each spin, with U = 2.3 eV on Co: Co, majority 1.00 × 4, 0.99 and minority 0.99 × 2, 0.12, 0.11, 0.04.", "The electrons with a U may settle in several states, and this is the lowest that a search found in this cell."]}, "run_times": {"relaxation_and_ground_state": ["The learned potential PET-OMat, first guess at the structure, which DFT may not use (18 atoms): 21 s on 4 vCPUs (AMD EPYC).", "r²SCAN+U+rVV10 single point, 9 runs: from 4 s (18 atoms, 81 k-points, light settings) to 40 s (36 atoms, 12 k-points, spin-polarised, light settings) on 4 vCPUs, summing to 4.4 min.", "r²SCAN+U+rVV10 single point, 9 runs (spin-polarised, light settings): from 9 s (36 atoms, 48 k-points) to 3.2 min (72 atoms, 48 k-points) on 16 vCPUs, summing to 7.2 min.", "r²SCAN+U+rVV10 search for the lowest filling of the orbitals, 2 runs (spin-polarised, light settings): 81 s (36 atoms, 9 k-points) and 1.8 min (18 atoms, 18 k-points) on 4 vCPUs (Intel Xeon).", "r²SCAN+U+rVV10 relaxation, 6 runs (spin-polarised): from 18 s (18 atoms, 192 k-points, 2 steps) to 2.6 min (36 atoms, 96 k-points, 5 steps) on 16 vCPUs (Intel Xeon), summing to 5.8 min.", "r²SCAN+U+rVV10 single point with band energies, 2 runs (36 atoms, 96 k-points, spin-polarised): 76 s (bands at 62 k-points) and 1.9 min (bands at 10 k-points) on 16 vCPUs (Intel Xeon).", "Together these used 4.8 vCPU-hours."]}}